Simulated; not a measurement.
{"formula": "BN", "space_group": "F-43m", "property": "the optical frequencies, with the atoms that move in each", "method": {"name": "lattice dynamics at Γ, starting from the crystal as relaxed in vdW-DF2", "program": "VASP 6.6.1", "run_in": "vdW-DF2", "as_run": ["VASP calculated the vibrations at Γ from displacements in vdW-DF2, for the relaxed crystal."], "in_general": "The harmonic frequencies at the zone centre of the primitive cell are calculated in the ground state's own method and magnetic order, for a metal or an insulator. They leave out the longitudinal shift, anharmonicity and the rest of the zone, so they can't show that a crystal is stable. Against 15 or more crystals' measurements, r²SCAN's and HSE06's highest frequency was typically 2 or 3% off, more if soft. Our DFT code gives the force constants, or VASP the forces on displaced atoms, from which our own scripts take them. The scripts impose the crystal's symmetry and the acoustic sum rule, and find the modes."}, "notes": ["VASP calculated the vibrations at Γ from displacements in vdW-DF2, for the relaxed crystal."], "structure": {"cell": {"a": 3.658}, "sites": [["B", "4a", 0, 0, 0], ["N", "4c", 0.25, 0.25, 0.25]], "relaxed_in": "vdW-DF2", "starting_structure": "a measured one from the Crystallography Open Database"}, "values": {"lowest_optical_vibration_at_Γ_in_cm⁻¹": 978, "highest_vibration_at_Γ_without_the_longitudinal_shift_in_cm⁻¹": 978}, "notes_on_the_results": {"notes": ["Optical vibrations at Γ in cm⁻¹: 978 (×3). Its kinetic energy is 56% B and 44% N. In a polar crystal these are the transverse frequencies.", "Each element's frequency in cm⁻¹, if one of its atoms moved in every primitive cell, all in step, with the other atoms held, as a root mean square over sites and directions: B 735 and N 646. That leaves out the forces between an atom and its own copies, the nearest 2.6 Å away, so an atom that moved alone could be far faster. The root mean square of all the frequencies at Γ, with the three acoustic ones as zero, is 692 cm⁻¹."]}, "run_times": {"this_calculation": ["VASP, vdW-DF2 forces in one displaced cell for Γ phonons, 2 runs (2 atoms, 9×9×9 k-mesh): 16 to 17 s each on 16 vCPUs."]}}